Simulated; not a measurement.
{"formula": "GaGeO3", "space_group": "P-31m", "property": "shifts of the vibrations at Γ with pressure", "method": {"name": "harmonic modes at Γ, from force constants by perturbation theory in r²SCAN, in cells with 2% less and more volume, with the shape and atoms relaxed", "program": "The DFT code, with our own scripts for the modes and their slopes", "known_error": "In our tests on 14 insulators without moments, half of 62 measured slopes, all under 10 cm⁻¹ per GPa, were met within 0.4, and nine in ten within 1.1."}, "notes": ["A Grüneisen parameter is −d ln ν/d ln V, and a slope is that times the frequency over the bulk modulus, both at zero pressure and 0 K.", "In our tests, two codes' Grüneisen parameters differed by up to 0.15 for lines above 170 cm⁻¹, and mostly by up to 0.4 for those from 90 to 150, and none under 90 was compared. For a line near 90 cm⁻¹ that pressure softens fast, they were −5.9 and −4.4.", "Polar modes are taken at their transverse frequencies.", "The remaining notes are on the crystal's structure and ground state.", "The gap in r²SCAN is typically 20 to 30% too narrow, by our tests."], "structure": {"cell": {"a": 4.956, "c": 5.845}, "sites": [["Ga", "2c", "1/3", "2/3", 0], ["Ge", "2e", 0, 0, 0.2933], ["O", "6k", 0.3378, 0, 0.1868]], "relaxed_in": "r²SCAN", "starting_structure": "a calculated one from the Alexandria database"}, "values": {"highest_mode_slope_cm-1_per_GPa": 5.7, "highest_mode_gruneisen_parameter": 0.95, "least_gruneisen_parameter_of_modes_from_50_cm-1": -0.37, "modes": [{"frequency_cm-1": 144, "symmetry": "A2g", "allowed_in": "neither Raman nor infrared", "gruneisen_parameter": 0.8, "slope_cm-1_per_GPa": 0.8, "kinetic_energy_and_motion": "Ga 96%"}, {"frequency_cm-1": 183, "symmetry": "Eg", "allowed_in": "Raman", "gruneisen_parameter": -0.37, "slope_cm-1_per_GPa": -0.5, "kinetic_energy_and_motion": "Ge 67%, O 32%"}, {"frequency_cm-1": 208, "symmetry": "A2u", "allowed_in": "infrared", "gruneisen_parameter": -0.23, "slope_cm-1_per_GPa": -0.4, "kinetic_energy_and_motion": "Ge 55%, O 33%"}, {"frequency_cm-1": 247, "symmetry": "Eg", "allowed_in": "Raman", "gruneisen_parameter": 0.35, "slope_cm-1_per_GPa": 0.6, "kinetic_energy_and_motion": "Ga 56%, O 39%"}, {"frequency_cm-1": 266, "symmetry": "Eu", "allowed_in": "infrared", "gruneisen_parameter": 0.91, "slope_cm-1_per_GPa": 1.8, "kinetic_energy_and_motion": "Ga 58%, Ge 34%"}, {"frequency_cm-1": 320, "symmetry": "Eu", "allowed_in": "infrared", "gruneisen_parameter": 0.33, "slope_cm-1_per_GPa": 0.8, "kinetic_energy_and_motion": "O 90%"}, {"frequency_cm-1": 341, "symmetry": "A1g", "allowed_in": "Raman", "gruneisen_parameter": 2.1, "slope_cm-1_per_GPa": 5.4, "kinetic_energy_and_motion": "Ge 89%"}, {"frequency_cm-1": 353, "symmetry": "Eg", "allowed_in": "Raman", "gruneisen_parameter": 1.17, "slope_cm-1_per_GPa": 3.1, "kinetic_energy_and_motion": "O 52%, Ga 41%"}, {"frequency_cm-1": 375, "symmetry": "A2u", "allowed_in": "infrared", "gruneisen_parameter": 0.88, "slope_cm-1_per_GPa": 2.5, "kinetic_energy_and_motion": "Ga 50%, O 46%"}, {"frequency_cm-1": 458, "symmetry": "A1g", "allowed_in": "Raman", "gruneisen_parameter": 0.27, "slope_cm-1_per_GPa": 0.9, "kinetic_energy_and_motion": "O 94%"}, {"frequency_cm-1": 460, "symmetry": "Eg", "allowed_in": "Raman", "gruneisen_parameter": 0.84, "slope_cm-1_per_GPa": 2.9, "kinetic_energy_and_motion": "O 84%"}, {"frequency_cm-1": 482, "symmetry": "A2g", "allowed_in": "neither Raman nor infrared", "gruneisen_parameter": 1.37, "slope_cm-1_per_GPa": 5.0, "kinetic_energy_and_motion": "O 96%"}, {"frequency_cm-1": 492, "symmetry": "Eu", "allowed_in": "infrared", "gruneisen_parameter": 0.86, "slope_cm-1_per_GPa": 3.2, "kinetic_energy_and_motion": "O 91%"}, {"frequency_cm-1": 548, "symmetry": "A1u", "allowed_in": "neither Raman nor infrared", "gruneisen_parameter": 1.0, "slope_cm-1_per_GPa": 4.1, "kinetic_energy_and_motion": "O 100%"}, {"frequency_cm-1": 639, "symmetry": "Eu", "allowed_in": "infrared", "gruneisen_parameter": 1.36, "slope_cm-1_per_GPa": 6.5, "kinetic_energy_and_motion": "O 86%; stretches Ge–O"}, {"frequency_cm-1": 661, "symmetry": "A2u", "allowed_in": "infrared", "gruneisen_parameter": 1.32, "slope_cm-1_per_GPa": 6.5, "kinetic_energy_and_motion": "O 96%; stretches Ge–O"}, {"frequency_cm-1": 722, "symmetry": "Eg", "allowed_in": "Raman", "gruneisen_parameter": 1.16, "slope_cm-1_per_GPa": 6.3, "kinetic_energy_and_motion": "O 93%; stretches Ge–O"}, {"frequency_cm-1": 797, "symmetry": "A1g", "allowed_in": "Raman", "gruneisen_parameter": 0.95, "slope_cm-1_per_GPa": 5.7, "kinetic_energy_and_motion": "O 94%; stretches Ge–O"}], "bulk_modulus_GPa": 133, "percent_change_of_axes_for_1_percent_of_volume": {"a": 0.25, "c": 0.5}}, "ground_state": {"method": "r²SCAN", "program": "dft", "energy_above_hull_meV_per_atom": 44, "magnetic_order": "none"}, "notes_on_the_results": {"notes": ["A separate calculation of its harmonic spectrum, by frozen waves, found no imaginary mode at its own wavevectors."]}, "run_times": {"this_property": ["r²SCAN relaxation in a fixed cell, 5 runs (10 atoms, 448 k-points): from 6 s (1 step) to 11 s (4 steps) on 16 vCPUs (AMD EPYC), summing to 40 s.", "r²SCAN DFPT Γ-point phonons with their ground state, 3 runs (10 atoms, 81 k-points): 11 to 13 s each on 16 vCPUs (AMD EPYC), summing to 37 s.", "Together these used 21 vCPU-minutes."]}}